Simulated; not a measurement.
{"formula": "Mg5Pd2Au", "space_group": "Pbam", "property": "orbital make-up of the electronic states", "method": {"name": "r²SCAN, with Löwdin's projections of the states", "program": "our DFT code", "known_error": "In our tests on 61 crystals, our DFT code and VASP agreed within 0.05 eV on a centre and 1 point on a share nine times in ten, but another choice of orbitals often changes a share by 10 to 60% of itself, and typically moves a centre by 0.1 eV, or by 0.3 for an early metal's d and 0.7 for a metal's p."}, "notes": ["Our DFT code projects the states on free atoms' orbitals, made orthogonal by Löwdin's method, and our own script averages over energy, so counts and shares are approximate.", "A shell's centre is the mean energy of the middle 80% of its filled states, over all its element's atoms, and its marks are the means around their 10% and 90% points. Its count includes its share of the bonds, so a formally empty shell has one too.", "Energies are from the Fermi level, and states are counted down to −12 eV. A shell may have gaps between its marks, so its centre is a mean and needn't be a level. Weight in a distant band can pull a mark far out, and the centre too.", "Densities of states are of both spins, and are converged to about 5%, except beside narrow peaks and in dips. Those at the Fermi level are averaged over about 0.1 eV, so beside a steep edge they take in its tail.", "These states are calculated without spin–orbit coupling, which would split Au 5d."], "caution": "Some of these results are doubtful; see the notes after them.", "values": {"filled_shells": {"Pd 4d": {"electrons_per_atom": 9.7, "centre_eV": -3.06, "lower_mark_eV": -3.9, "upper_mark_eV": -2.2}, "Au 5d": {"electrons_per_atom": 9.8, "centre_eV": -5.41, "lower_mark_eV": -5.8, "upper_mark_eV": -4.3}}, "states_at_the_fermi_level_per_eV_per_atom": 0.28, "mean_states_per_eV_per_atom_in_ranges_from_the_fermi_level": {"−1.5 to 0 eV": 0.34, "−0.3 to 0 eV": 0.31, "0 to 0.3 eV": 0.3, "0 to 1.5 eV": 0.28}, "shares_at_the_fermi_level_percent": {"Pd 4d": 10, "Au 5d": 2, "the rest": 88}, "states_at_the_fermi_level_per_eV_per_atom_of_its_element": {"Pd 4d": 0.12, "Au 5d": 0.044}}, "structure": {"cell": {"a": 5.676, "b": 11.09, "c": 4.446}, "sites": [["Mg", "2a", 0, 0, 0], ["Mg", "4g", 0.1147, 0.265, 0], ["Mg", "4h", 0.1771, 0.6091, 0.5], ["Pd", "4h", 0.1547, 0.859, 0.5], ["Au", "2c", 0, 0.5, 0]], "relaxed_in": "r²SCAN", "starting_structure": "a calculated one from the Alexandria database"}, "ground_state": {"method": "r²SCAN", "program": "our DFT code", "energy_above_hull_meV_per_atom": 43, "magnetic_order": "none"}, "notes_on_the_results": {"notes": ["Within 1.5 eV of the Fermi level the density of states, per eV and atom and averaged over about 0.1 eV, is highest (0.41) at −0.80 eV. Within 1.5 eV of the Fermi level it is lowest (0.24) at +1.05 eV.", "The rest of the states lies in shells that aren't named, such as most elements' outer s, or in no orbital, as between the atoms. At the Fermi level it is so large that the named shells are a poor description. Most metals' empty p shells aren't projected on, so their neighbours' counts and shares take in part of that weight."]}, "run_times": {"this_property": ["Our DFT code, r²SCAN single point with density of states (16 atoms, 192 k-points, 1,080-point k-mesh for the density of states): 43 s on 16 vCPUs (AMD EPYC)."]}}